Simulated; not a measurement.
{"formula": "Sr2AuGaN", "space_group": "P2_1/m", "property": "relaxed structure and formation energy", "method": {"name": "r²SCAN", "program": "dft", "known_error": "On compounds other than oxides and halides in our tests, it missed measured formation enthalpies by 0.06 eV per atom and volumes by 1.6% on average. Its competing phases and elements may have used any of our builds. Put on one zero, their energies agreed within 0.13 meV per atom in nine of ten, but about one magnetic run in fifty ended in another state."}, "notes": ["A learned potential took the relaxation's first steps, and DFT finished it. No distortion of lower symmetry was looked for, except any that an order of spins or orbitals brings, so the crystal may be unstable against one.", "The values with spin–orbit coupling rest on a further run, with no atom moved. All the others leave it out.", "The hull is built from a list of measured and predicted phases of these elements, in the same method. Most of those were relaxed by a learned potential and then loosely by DFT, which in a few left the potential's cell as it was.", "In our tests the cohesive energies of 22 transition metals missed by 0.4 eV per atom on average, and a compound carries its elements' errors in proportion.", "The states at the Fermi level are averaged over about 0.1 eV.", "A label such as Sr1 counts that element's sites, in the structure's order.", "The formation energy is relative to fcc Sr (ferromagnetic in r²SCAN, unlike the real metal; the moments lower that metal by about 8 meV per Sr atom), fcc Au, α-Ga and N₂ molecules.", "Our list of phases has no other structure of this formula, so none was compared."], "values": {"formation_energy_eV_per_atom": -0.725, "energy_above_hull_meV_per_atom": 51, "cohesive_energy_eV_per_atom": 3.65, "band_gap_eV": 0.0, "states_at_fermi_level_per_eV_per_atom": 0.6, "unenhanced_sommerfeld_coefficient_mJ_per_K2_per_mol_of_atoms": 1.41, "density_g_per_cm3": 6.42, "volume_Å3_per_atom": 23.57, "magnetic_order": "none", "formation_energy_with_spin_orbit_eV_per_atom": -0.731, "band_gap_with_spin_orbit_eV": 0.0, "states_at_fermi_level_with_spin_orbit_per_eV_per_atom": 0.6, "dimensions_of_bonding": 3, "is_polar": false, "nearest_neighbours_Å": {"Ga–N": 1.87, "Sr–N": 2.55, "Au–Ga": 2.58}, "neighbours": {"Sr1": "2 N at 2.75 Å (96° apart), 3 Au (2 at 3.22 and 1 at 3.53 Å) and 3 Ga (2 at 3.26 and 1 at 3.35 Å)", "Sr2": "3 N (1 at 2.55 and 2 at 2.75 Å), 2 Au at 3.29 Å and 2 Ga at 3.32 Å", "Au": "2 Ga at 2.58 Å (105° apart) and 5 Sr (2 at 3.22, 2 at 3.29 and 1 at 3.53 Å)", "Ga": "1 N at 1.87 Å, 2 Au at 2.58 Å and 5 Sr (2 at 3.26, 2 at 3.32 and 1 at 3.35 Å)", "N": "1 Ga at 1.87 Å and 5 Sr (1 at 2.55 and 4 at 2.75 Å) [NGaSr₅ octahedron, angles 83 to 97°]"}, "shortest_distances_of_other_pairs_Å": {"Sr–Sr": 3.66}, "lowest_mixture_of_other_formulas": [{"formula": "Sr3GaN3", "space_group": "P6_3/m", "share_of_atoms": 0.467, "formation_energy_eV_per_atom": -0.805, "structure_is_from": "the Materials Project"}, {"formula": "SrAuGa", "space_group": "Imm2", "share_of_atoms": 0.4, "formation_energy_eV_per_atom": -0.726, "structure_is_from": "OQMD"}, {"formula": "SrAu", "space_group": "P2_1/m", "share_of_atoms": 0.133, "formation_energy_eV_per_atom": -0.822, "structure_is_from": "the Materials Project"}], "energy_above_that_mixture_meV_per_atom": 51}, "structure": {"cell": {"a": 7.269, "b": 4.098, "c": 8.322, "beta": 108.07}, "sites": [["Sr", "2e", 0.1802, 0.25, 0.3891], ["Sr", "2e", 0.191, 0.25, 0.9525], ["Au", "2e", 0.6729, 0.25, 0.2979], ["Ga", "2e", 0.553, 0.25, 0.748], ["N", "2e", 0.8232, 0.25, 0.832]], "relaxed_in": "r²SCAN", "before_relaxation": {"source": "a calculated one from the Alexandria database", "space_group": "P2_1/m", "cell": {"a": 7.301, "b": 4.139, "c": 8.447, "beta": 108.77}, "sites": [["Sr", "2e", 0.1772, 0.25, 0.3881], ["Sr", "2e", 0.193, 0.25, 0.956], ["Au", "2e", 0.675, 0.25, 0.2976], ["Ga", "2e", 0.5518, 0.25, 0.7405], ["N", "2e", 0.8247, 0.25, 0.8324]]}}, "notes_on_the_results": {"notes": ["Through its 2 N, Sr1 shares an edge with 1 Sr, and corners with 6 Sr (Sr–N–Sr 93 to 177°). Through its 3 N, Sr2 shares edges with 3 Sr, and corners with 6 Sr (Sr–N–Sr 93 to 177°). That count leaves out Au and Ga.", "No moments survive from a start with parallel spins. The first, coarse run had moments, which died in the relaxation."]}, "run_times": {"relaxation_and_ground_state": ["The learned potential PET-MAD, first guess at the structure, which DFT may not use (10 atoms): 10 s on 4 vCPUs (AMD EPYC).", "r²SCAN single point, 2 runs (10 atoms): 15 s (36 k-points, spin-polarised) and 15 s (144 k-points, light settings) on 4 vCPUs (AMD EPYC).", "r²SCAN single point, 2 runs (10 atoms): 10 s (144 k-points, spin-polarised, light settings) and 11 s (360 k-points) on 16 vCPUs (AMD EPYC).", "r²SCAN relaxation, 3 runs (10 atoms): from 21 s (360 k-points, 5 steps) to 30 s (168 k-points, spin-polarised, 7 steps) on 16 vCPUs (AMD EPYC), summing to 77 s.", "r²SCAN single point with band energies (10 atoms, 200 k-points, bands at 265 k-points): 14 s on 16 vCPUs (AMD EPYC).", "r²SCAN single point with density of states (10 atoms, 80 k-points, 640-point k-mesh for the density of states): 10 s on 16 vCPUs (AMD EPYC).", "r²SCAN+SOC single point with density of states (10 atoms, 80 k-points, 640-point k-mesh for the density of states): 23 s on 16 vCPUs (AMD EPYC).", "Together these used 41 vCPU-minutes."]}}